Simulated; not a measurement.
{"formula": "Tl2TcF6", "space_group": "P-3m1", "property": "refractive index and optical absorption", "method": {"name": "r²SCAN by independent particles, moved to HSE06's gap, without excitons, local fields, phonons or spin–orbit coupling", "program": "dft", "known_error": "We have no test on magnets, and in our tests on 54 other crystals with direct gaps over 1.2 eV, it missed the refractive index measured below the gap by 3% on average."}, "notes": ["In a magnet one shift for all transitions is crude, and those within an ion's own shell, which colour many such crystals, are missing. With Tl, spin–orbit coupling could lower the edge by anything from almost nothing to about 1.2 eV, and no value from this spectrum is corrected for that. If p, d or f levels of Tl form a band edge, spin–orbit coupling mixes them, which can brighten a weak or forbidden transition, though not one that parity forbids.", "Spin–orbit coupling, which is left out, may change the gap and this spectrum.", "The onsets share the error of HSE06's gap. In our one test on a magnet of a 4d or 5d metal HSE06's gap was about 2 eV wider than the measured one, and in 44 magnetic insulators of 3d metals it missed by 0.7 eV on average.", "The remaining notes are on the crystal's structure and ground state.", "r²SCAN can choose the wrong magnetic order, or give one to a crystal that really has none."], "caution": "Some of these results are doubtful; see the notes after them.", "structure": {"cell": {"a": 5.991, "c": 4.772}, "sites": [["Tl", "2d", "1/3", "2/3", 0.3037], ["Tc", "1a", 0, 0, 0], ["F", "6i", 0.1565, 0.8435, 0.7754]], "relaxed_in": "r²SCAN", "starting_structure": "a calculated one from the Open Quantum Materials Database"}, "values": {"refractive_index_at_long_wavelengths": 1.78, "electronic_permittivity": 3.17, "refractive_index_at_589_nm": 1.81, "refractive_index_at_589_nm_by_polarisation": {"across c": 1.82, "along c": 1.79}, "birefringence_at_long_wavelengths": 0.028, "birefringence_at_589_nm": 0.029, "abbe_number": 40, "onset_of_direct_absorption_at_1_per_μm_eV": 4.35, "onset_above_band_gap_eV": 0.09, "onset_of_direct_absorption_at_10_per_μm_eV": 5.93, "direct_absorption_at_589_nm_per_μm": 0, "efficiency_of_an_ideal_solar_cell_0.5_μm_thick_by_direct_absorption_percent": 0.0}, "ground_state": {"method": "r²SCAN", "program": "dft", "energy_above_hull_meV_per_atom": 0, "magnetic_order": "antiferromagnetic"}, "notes_on_the_results": {"notes": ["Every transition is moved up by 1.51 eV, which makes the least direct gap 4.33 eV, as in HSE06. The band gap in HSE06 is 4.26 eV, and without phonons nothing is absorbed between the two.", "The transition across r²SCAN's least direct gap is forbidden or nearly so: its Kane energy 2|p|²/m is under 0.01 eV. The first transition at that point whose mean Kane energy is 1 eV or more lies 2.30 eV higher.", "The polarisations' onsets lie close together: their spread, from where one reaches 1 per μm to where all do, is 0.04 eV.", "Up to 11 eV, the mean ε₂, smoothed by 0.1 eV, has peaks of 0.74 at 6.2 eV, 5.5 at 7.8 eV, 5.0 at 9.2 eV and 4.8 at 10.8 eV.", "The order of its spins splits polarisations that the given structure makes alike, so the spread of the onsets is unsure, and the birefringence may owe something to that order.", "The remaining notes are on the crystal's structure and ground state.", "Without a U, the gap in r²SCAN of a compound with moments on an open d shell can be several times too narrow."]}, "run_times": {"this_property": ["HSE06 single point with band energies (18 atoms, 30 k-points, bands at 7 k-points, spin-polarised): 63 s on 16 vCPUs (AMD EPYC).", "r²SCAN single point with independent-particle optics (18 atoms, 192 k-points, 154 bands, k·p interpolation between the k-points, spin-polarised): 51 s on 16 vCPUs (AMD EPYC).", "r²SCAN single point with independent-particle optics (18 atoms, 192 k-points, 1 k-point for the optics, 41 empty bands, spin-polarised): 34 s on 16 vCPUs (AMD EPYC).", "Together these used 39 vCPU-minutes."]}}